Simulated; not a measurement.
{"formula": "Sr6IrGa", "space_group": "Amm2", "property": "Bader charges", "method": {"name": "r²SCAN, with Bader's analysis of the density", "program": "our DFT code", "known_error": "In our tests on over 100 crystals, our DFT code's and VASP's mean charges of an element differed by 0.01 e in the median, and by about 0.3 e at most, in perchlorates, where our DFT code's match a calculation with all the electrons."}, "notes": ["Sites are numbered by element in the order of the structure's list, and are given only where an element's atoms differ by 0.05 e or more.", "A Bader charge is not an oxidation state: in a salt it's usually smaller, and in an alloy it also counts how the atoms share the space.", "Our own script averages the atoms' charges, and gives any maximum of the density on a bond between two like atoms of a non-metal or metalloid to those atoms.", "Electrons between the atoms, as in an electride, count as an atom's unless the density has a maximum there.", "The values leave out spin–orbit coupling."], "values": {"mean_charges_e": {"Sr": 0.51, "Ir": -2.2, "Ga": -0.87}, "charges_of_unlike_sites_e": {"Sr1": 0.52, "Sr2": -0.8, "Sr3": 0.6, "Sr4": 1.07}, "mean_basin_volumes_Å3": {"Sr": 43.9, "Ir": 42.5, "Ga": 37.1}}, "structure": {"cell": {"a": 4.208, "b": 12.09, "c": 13.495}, "sites": [["Sr", "2a", 0, 0, 0], ["Sr", "2b", 0.5, 0, 0.2687], ["Sr", "4d", 0, 0.2111, 0.7962], ["Sr", "4e", 0.5, 0.1549, 0.5579], ["Ir", "2a", 0, 0, 0.6825], ["Ga", "2b", 0.5, 0, 0.7777]], "relaxed_in": "r²SCAN", "starting_structure": "a calculated one from the Alexandria database"}, "ground_state": {"method": "r²SCAN", "program": "our DFT code", "energy_above_hull_meV_per_atom": 82, "magnetic_order": "none"}, "run_times": {"this_property": ["Our DFT code, r²SCAN single point with Bader charges (8 atoms, 256 k-points): 30 s on 4 vCPUs (AMD EPYC)."]}}